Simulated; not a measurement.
{"formula": "CaCl2", "space_group": "Pnnm", "property": "Bader charges", "method": {"name": "r²SCAN+rVV10, with Bader's analysis of the density", "program": "our DFT code", "known_error": "In our tests on over 100 crystals, our DFT code's and VASP's mean charges of an element differed by 0.01 e in the median, and by about 0.3 e at most, in perchlorates, where our DFT code's match a calculation with all the electrons."}, "notes": ["A Bader charge is not an oxidation state: in a salt it's usually smaller, and in an alloy it also counts how the atoms share the space.", "Our own script averages the atoms' charges, and gives any maximum of the density on a bond between two like atoms of a non-metal or metalloid to those atoms.", "The remaining notes are on the crystal's structure and ground state.", "A real form can lie above another if it is made at high pressure or temperature. DFT can also misrank two forms, as r²SCAN puts rutile above anatase, and hcp Co above bcc.", "The gap of a halide in r²SCAN+rVV10 is typically 25 to 35% too narrow, by our tests."], "caution": "The crystal's structure or ground state is in some doubt; see the notes after the results.", "values": {"mean_charges_e": {"Ca": 1.61, "Cl": -0.81}, "mean_basin_volumes_Å3": {"Ca": 13.2, "Cl": 34.2}}, "structure": {"cell": {"a": 6.16, "b": 6.463, "c": 4.124}, "sites": [["Ca", "2a", 0, 0, 0], ["Cl", "4g", 0.2628, 0.3402, 0]], "relaxed_in": "r²SCAN+rVV10", "starting_structure": "a measured one from the Crystallography Open Database"}, "ground_state": {"method": "r²SCAN+rVV10", "program": "our DFT code", "energy_above_hull_meV_per_atom": 10, "magnetic_order": "none"}, "notes_on_the_results": {"notes": ["The remaining notes are on the crystal's structure and ground state.", "The crystal lies 10 meV per atom above another structure of this formula, one built by analogy in space group Pbca."]}, "run_times": {"this_property": ["Our DFT code, r²SCAN+rVV10 single point with Bader charges (6 atoms, 240 k-points): 12 s on 4 vCPUs (AMD EPYC)."]}}